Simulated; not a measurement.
{"material": "amorphous Zn₀.₈Si₀.₂O₀.₈₇N₀.₂₂ on GaN", "family": "amorphous insulators on GaN and silicon carbide", "design": {"channel": "GaN", "host": "Zn", "guest": "Si", "share": 0.2, "nitrogen": 0.2}, "what": "one periodic stack of amorphous Zn₀.₈Si₀.₂O₀.₈₇N₀.₂₂ and GaN(0001), with two interfaces", "formula": "Ga120Zn56H18N136O69Si14", "method": "Quenched from the melt with the learned potential PET-MAD, and partly relaxed in r²SCAN with the channel's inner planes held. The barriers use this stack's line-up, HSE06 edges for the channel, and dielectric-dependent PBE0 edges for the vibrating glass. The channel is two mirrored halves, whose backs are capped with hydrogen and face each other across a gap.", "check_against_measurements": {"summary": "Barriers for holes were compared with 18 photoemission values from three groups, mostly of simple oxides on GaN. A change of insulator within one group's values was 0.63 eV off, against 1.03 eV for predicting no change, but among the metal oxides alone it was hardly better than predicting no change. Barriers for electrons failed the same check (1.6 eV off, no better than no change), and oxynitrides, the interface's own dipole and the other properties are unchecked.", "properties": {"barrier for holes": {"bar": "missed, with an error in a change of 0.63 eV, where 0.5 was allowed and predicting no change gives 1.03", "least_change_taken_as_resolved": "0.65 eV"}}, "failed": {"barrier for electrons": "an error in a change of 1.63 eV, against a bar of 0.50 and 1.60 for predicting no change"}}, "known_limit": "Against 12 measured cases on GaN and SiC, ten of this method's conduction edges were within about 0.8 eV, as often high as low. MgO's was about 3 eV too low, and that of an oxide of Al and Ti 1.5 eV too high. So a change in the barrier for electrons between insulators was no better than predicting none.", "caveats": ["By our own rule, a cell is partly crystallised if its cations' strongest Bragg peak is over half a perfect crystal's. Glassy ones have 0.15 to 0.4 of it, and some lie between.", "The hybrid's gaps of these glasses can miss those of real films by about 2 eV either way. Silica's is 9.9 eV against a measured 8.9 (Afanas'ev and Stesmans, 2000), and MgO's barriers on GaN are 2.3 eV for holes and 0.1 for electrons, against a measured 1.2 and 2.8 (Supardan and colleagues, 2019)."], "against_photoemission": "This very pair wasn't compared. In the check's ZnO on GaN, the barrier for holes is 0.71 eV below one group's measured value. Nitrogen moves the valence edge, and this design may miss by another amount.", "quench_ps": 14.4, "partly_crystallised": false, "strongest_bragg_peak_of_the_cations": 0.224, "barriers_ev": {"electrons": -0.249, "holes": 0.633}, "r2scan_gap_at_one_k_point_ev": 0.847, "largest_force_left_ev_angstrom": 0.129, "structure_from_learned_potential": {"lattice_angstrom": [[9.567, 5.524, 0.0], [-9.567, 5.524, 0.0], [0.0, 0.0, 49.134]], "sites_fractional": [["Ga", 0.0006, 0.5051, 0.5703], ["Ga", 0.1656, 0.8384, 0.5707], ["Ga", 0.0015, 0.0063, 0.5679], ["Ga", 0.1668, 0.3366, 0.5705], ["Ga", 0.3348, 0.6729, 0.571], ["Ga", 0.3335, 0.1721, 0.5722], ["Ga", 0.5029, 0.5059, 0.5715], ["Ga", 0.6641, 0.8351, 0.5716], ["Ga", 0.4998, 0.0038, 0.5709], ["Ga", 0.6672, 0.3386, 0.5706], ["Ga", 0.8312, 0.6705, 0.5692], ["Ga", 0.8342, 0.1683, 0.571], ["N", 0.1672, 0.6717, 0.5583], ["N", 0.3329, 0.0041, 0.5584], ["N", 0.17, 0.1737, 0.557], ["N", 0.3344, 0.5047, 0.5588], ["N", 0.4984, 0.8377, 0.5577], ["N", 0.5008, 0.3381, 0.5582], ["N", 0.6649, 0.6696, 0.5572], ["N", 0.8313, 0.0026, 0.5573], ["N", 0.6678, 0.1708, 0.5586], ["N", 0.834, 0.5031, 0.5577], ["N", 0.0002, 0.8365, 0.5573], ["N", 0.9998, 0.337, 0.5583], ["Ga", 0.1671, 0.6675, 0.5182], ["Ga", 0.3334, 0.0008, 0.5184], ["Ga", 0.168, 0.168, 0.5178], ["Ga", 0.3339, 0.5007, 0.5185], ["Ga", 0.5001, 0.8339, 0.5182], ["Ga", 0.4998, 0.3339, 0.5184], ["Ga", 0.666, 0.667, 0.5179], ["Ga", 0.8323, 1.0, 0.5179], ["Ga", 0.6668, 0.167, 0.5184], ["Ga", 0.8333, 0.5001, 0.5179], ["Ga", 0.0003, 0.8334, 0.5177], ["Ga", 0.9999, 0.3334, 0.5182], ["N", 0.0, 0.5, 0.5052], ["N", 0.1667, 0.8333, 0.5052], ["N", 0.0, 0.0, 0.5052], ["N", 0.1667, 0.3333, 0.5052], ["N", 0.3333, 0.6667, 0.5052], ["N", 0.3333, 0.1667, 0.5052], ["N", 0.5, 0.5, 0.5052], ["N", 0.6667, 0.8333, 0.5052], ["N", 0.5, 0.0, 0.5052], ["N", 0.6667, 0.3333, 0.5052], ["N", 0.8333, 0.6667, 0.5052], ["N", 0.8333, 0.1667, 0.5052], ["Ga", 0.0, 0.5, 0.4653], ["Ga", 0.1667, 0.8333, 0.4653], ["Ga", 0.0, 0.0, 0.4653], ["Ga", 0.1667, 0.3333, 0.4653], ["Ga", 0.3333, 0.6667, 0.4653], ["Ga", 0.3333, 0.1667, 0.4653], ["Ga", 0.5, 0.5, 0.4653], ["Ga", 0.6667, 0.8333, 0.4653], ["Ga", 0.5, 0.0, 0.4653], ["Ga", 0.6667, 0.3333, 0.4653], ["Ga", 0.8333, 0.6667, 0.4653], ["Ga", 0.8333, 0.1667, 0.4653], ["N", 0.1667, 0.6667, 0.4523], ["N", 0.3333, 1.0, 0.4523], ["N", 0.1667, 0.1667, 0.4523], ["N", 0.3333, 0.5, 0.4523], ["N", 0.5, 0.8333, 0.4523], ["N", 0.5, 0.3333, 0.4523], ["N", 0.6667, 0.6667, 0.4523], ["N", 0.8333, 1.0, 0.4523], ["N", 0.6667, 0.1667, 0.4523], ["N", 0.8333, 0.5, 0.4523], ["N", 0.0, 0.8333, 0.4523], ["N", 1.0, 0.3333, 0.4523], ["Ga", 0.1667, 0.6667, 0.4125], ["Ga", 0.3333, 1.0, 0.4125], ["Ga", 0.1667, 0.1667, 0.4125], ["Ga", 0.3333, 0.5, 0.4125], ["Ga", 0.5, 0.8333, 0.4125], ["Ga", 0.5, 0.3333, 0.4125], ["Ga", 0.6667, 0.6667, 0.4125], ["Ga", 0.8333, 1.0, 0.4125], ["Ga", 0.6667, 0.1667, 0.4125], ["Ga", 0.8333, 0.5, 0.4125], ["Ga", 0.0, 0.8333, 0.4125], ["Ga", 1.0, 0.3333, 0.4125], ["N", 0.0, 0.5, 0.3994], ["N", 0.1667, 0.8333, 0.3994], ["N", 0.0, 0.0, 0.3994], ["N", 0.1667, 0.3333, 0.3994], ["N", 0.3333, 0.6667, 0.3994], ["N", 0.3333, 0.1667, 0.3994], ["N", 0.5, 0.5, 0.3994], ["N", 0.6667, 0.8333, 0.3994], ["N", 0.5, 0.0, 0.3994], ["N", 0.6667, 0.3333, 0.3994], ["N", 0.8333, 0.6667, 0.3994], ["N", 0.8333, 0.1667, 0.3994], ["Ga", 0.0, 0.5, 0.3596], ["Ga", 0.1667, 0.8333, 0.3596], ["Ga", 0.0, 0.0, 0.3596], ["Ga", 0.1667, 0.3333, 0.3596], ["Ga", 0.3333, 0.6667, 0.3596], ["Ga", 0.3333, 0.1667, 0.3596], ["Ga", 0.5, 0.5, 0.3596], ["Ga", 0.6667, 0.8333, 0.3596], ["Ga", 0.5, 0.0, 0.3596], ["Ga", 0.6667, 0.3333, 0.3596], ["Ga", 0.8333, 0.6667, 0.3596], ["Ga", 0.8333, 0.1667, 0.3596], ["N", 0.1667, 0.6667, 0.3466], ["N", 0.3333, 1.0, 0.3466], ["N", 0.1667, 0.1667, 0.3466], ["N", 0.3333, 0.5, 0.3466], ["N", 0.5, 0.8333, 0.3466], ["N", 0.5, 0.3333, 0.3466], ["N", 0.6667, 0.6667, 0.3466], ["N", 0.8333, 1.0, 0.3466], ["N", 0.6667, 0.1667, 0.3466], ["N", 0.8333, 0.5, 0.3466], ["N", 0.0, 0.8333, 0.3466], ["N", 1.0, 0.3333, 0.3466], ["H", 0.3333, 1.0, 0.3258], ["H", 0.1667, 0.1667, 0.3258], ["H", 0.3333, 0.5, 0.3258], ["H", 0.5, 0.8333, 0.3258], ["H", 0.6667, 0.6667, 0.3258], ["H", 0.6667, 0.1667, 0.3258], ["H", 0.8333, 0.5, 0.3258], ["H", 0.0, 0.8333, 0.3258], ["H", 1.0, 0.3333, 0.3258], ["Ga", 0.9974, 0.4994, 0.9997], ["Ga", 0.1688, 0.8337, 0.9981], ["Ga", 0.9993, 0.9973, 0.0023], ["Ga", 0.1656, 0.3332, 0.0014], ["Ga", 0.3365, 0.6665, 0.9988], ["Ga", 0.3312, 0.1654, 0.9987], ["Ga", 0.4978, 0.4955, 0.999], ["Ga", 0.6661, 0.8325, 0.0014], ["Ga", 0.4971, 0.9961, 0.0005], ["Ga", 0.6616, 0.3275, 0.0004], ["Ga", 0.8331, 0.6678, 0.9995], ["Ga", 0.8328, 0.1632, 0.0012], ["N", 0.1672, 0.6633, 0.0119], ["N", 0.335, 0.0021, 0.0129], ["N", 0.1658, 0.1658, 0.0134], ["N", 0.3345, 0.5003, 0.0128], ["N", 0.4994, 0.8324, 0.0138], ["N", 0.4977, 0.3305, 0.0129], ["N", 0.6639, 0.6641, 0.0128], ["N", 0.8323, 0.9986, 0.0143], ["N", 0.666, 0.1633, 0.0127], ["N", 0.8297, 0.4972, 0.0124], ["N", 0.9996, 0.8306, 0.0134], ["N", 0.9963, 0.3323, 0.0129], ["Ga", 0.1673, 0.6667, 0.052], ["Ga", 0.3332, 0.0004, 0.0524], ["Ga", 0.1673, 0.1667, 0.053], ["Ga", 0.3344, 0.501, 0.0526], ["Ga", 0.4996, 0.833, 0.0531], ["Ga", 0.4993, 0.3329, 0.0526], ["Ga", 0.6663, 0.6659, 0.0526], ["Ga", 0.8331, 0.9997, 0.0536], ["Ga", 0.6663, 0.1661, 0.0529], ["Ga", 0.833, 0.4999, 0.0525], ["Ga", 0.0002, 0.8324, 0.0528], ["Ga", 0.9996, 0.3337, 0.0529], ["N", 0.0, 0.5, 0.0659], ["N", 0.1667, 0.8333, 0.0659], ["N", 0.0, 0.0, 0.0659], ["N", 0.1667, 0.3333, 0.0659], ["N", 0.3333, 0.6667, 0.0659], ["N", 0.3333, 0.1667, 0.0659], ["N", 0.5, 0.5, 0.0659], ["N", 0.6667, 0.8333, 0.0659], ["N", 0.5, 0.0, 0.0659], ["N", 0.6667, 0.3333, 0.0659], ["N", 0.8333, 0.6667, 0.0659], ["N", 0.8333, 0.1667, 0.0659], ["Ga", 0.0, 0.5, 0.1057], ["Ga", 0.1667, 0.8333, 0.1057], ["Ga", 0.0, 0.0, 0.1057], ["Ga", 0.1667, 0.3333, 0.1057], ["Ga", 0.3333, 0.6667, 0.1057], ["Ga", 0.3333, 0.1667, 0.1057], ["Ga", 0.5, 0.5, 0.1057], ["Ga", 0.6667, 0.8333, 0.1057], ["Ga", 0.5, 0.0, 0.1057], ["Ga", 0.6667, 0.3333, 0.1057], ["Ga", 0.8333, 0.6667, 0.1057], ["Ga", 0.8333, 0.1667, 0.1057], ["N", 0.1667, 0.6667, 0.1187], ["N", 0.3333, 1.0, 0.1187], ["N", 0.1667, 0.1667, 0.1187], ["N", 0.3333, 0.5, 0.1187], ["N", 0.5, 0.8333, 0.1187], ["N", 0.5, 0.3333, 0.1187], ["N", 0.6667, 0.6667, 0.1187], ["N", 0.8333, 1.0, 0.1187], ["N", 0.6667, 0.1667, 0.1187], ["N", 0.8333, 0.5, 0.1187], ["N", 0.0, 0.8333, 0.1187], ["N", 1.0, 0.3333, 0.1187], ["Ga", 0.1667, 0.6667, 0.1586], ["Ga", 0.3333, 1.0, 0.1586], ["Ga", 0.1667, 0.1667, 0.1586], ["Ga", 0.3333, 0.5, 0.1586], ["Ga", 0.5, 0.8333, 0.1586], ["Ga", 0.5, 0.3333, 0.1586], ["Ga", 0.6667, 0.6667, 0.1586], ["Ga", 0.8333, 1.0, 0.1586], ["Ga", 0.6667, 0.1667, 0.1586], ["Ga", 0.8333, 0.5, 0.1586], ["Ga", 0.0, 0.8333, 0.1586], ["Ga", 1.0, 0.3333, 0.1586], ["N", 0.0, 0.5, 0.1716], ["N", 0.1667, 0.8333, 0.1716], ["N", 0.0, 0.0, 0.1716], ["N", 0.1667, 0.3333, 0.1716], ["N", 0.3333, 0.6667, 0.1716], ["N", 0.3333, 0.1667, 0.1716], ["N", 0.5, 0.5, 0.1716], ["N", 0.6667, 0.8333, 0.1716], ["N", 0.5, 0.0, 0.1716], ["N", 0.6667, 0.3333, 0.1716], ["N", 0.8333, 0.6667, 0.1716], ["N", 0.8333, 0.1667, 0.1716], ["Ga", 0.0, 0.5, 0.2114], ["Ga", 0.1667, 0.8333, 0.2114], ["Ga", 0.0, 0.0, 0.2114], ["Ga", 0.1667, 0.3333, 0.2114], ["Ga", 0.3333, 0.6667, 0.2114], ["Ga", 0.3333, 0.1667, 0.2114], ["Ga", 0.5, 0.5, 0.2114], ["Ga", 0.6667, 0.8333, 0.2114], ["Ga", 0.5, 0.0, 0.2114], ["Ga", 0.6667, 0.3333, 0.2114], ["Ga", 0.8333, 0.6667, 0.2114], ["Ga", 0.8333, 0.1667, 0.2114], ["N", 0.1667, 0.6667, 0.2245], ["N", 0.3333, 1.0, 0.2245], ["N", 0.1667, 0.1667, 0.2245], ["N", 0.3333, 0.5, 0.2245], ["N", 0.5, 0.8333, 0.2245], ["N", 0.5, 0.3333, 0.2245], ["N", 0.6667, 0.6667, 0.2245], ["N", 0.8333, 1.0, 0.2245], ["N", 0.6667, 0.1667, 0.2245], ["N", 0.8333, 0.5, 0.2245], ["N", 0.0, 0.8333, 0.2245], ["N", 1.0, 0.3333, 0.2245], ["H", 0.3333, 1.0, 0.2452], ["H", 0.1667, 0.1667, 0.2452], ["H", 0.3333, 0.5, 0.2452], ["H", 0.5, 0.8333, 0.2452], ["H", 0.6667, 0.6667, 0.2452], ["H", 0.6667, 0.1667, 0.2452], ["H", 0.8333, 0.5, 0.2452], ["H", 0.0, 0.8333, 0.2452], ["H", 1.0, 0.3333, 0.2452], ["Zn", 0.6477, 0.1515, 0.9414], ["Zn", 0.6846, 0.6965, 0.6287], ["Si", 0.9383, 0.8311, 0.7872], ["O", 0.9981, 0.4154, 0.775], ["Zn", 0.8327, 0.9841, 0.6224], ["Zn", 0.4135, 0.3227, 0.7386], ["N", 0.5206, 0.8877, 0.6664], ["O", 0.8767, 0.0653, 0.6828], ["O", 0.8403, 0.1726, 0.6098], ["O", 0.5864, 0.3768, 0.7535], ["O", 0.1178, 0.1237, 0.6644], ["Zn", 0.7119, 0.8456, 0.8366], ["Zn", 0.0423, 0.2542, 0.6807], ["N", 0.6828, 0.1527, 0.9036], ["Si", 0.0314, 0.3722, 0.8047], ["Zn", 0.6842, 0.1335, 0.8067], ["O", 0.5805, 0.6176, 0.6682], ["O", 0.4594, 0.3446, 0.6678], ["O", 0.1608, 0.9472, 0.8249], ["O", 0.1611, 0.3525, 0.9646], ["Zn", 0.291, 0.1407, 0.6814], ["O", 0.0525, 0.7245, 0.8541], ["N", 0.9912, 0.8993, 0.7019], ["Si", 0.5192, 0.8419, 0.9501], ["Zn", 0.6988, 0.0563, 0.6741], ["Si", 0.1391, 0.2178, 0.7377], ["O", 0.036, 0.4035, 0.663], ["Zn", 0.9916, 0.8417, 0.6239], ["N", 0.1814, 0.8478, 0.9612], ["N", 0.0931, 0.6768, 0.9038], ["N", 0.6576, 0.8353, 0.6093], ["O", 0.6716, 0.3476, 0.6093], ["Zn", 0.8991, 0.5148, 0.7943], ["Zn", 0.1956, 0.5588, 0.6831], ["O", 0.9873, 0.0963, 0.7488], ["Si", 0.6824, 0.559, 0.8936], ["Zn", 0.5101, 0.8465, 0.6266], ["Si", 0.84, 0.9952, 0.9515], ["N", 0.0386, 0.3646, 0.9068], ["Zn", 0.2729, 0.1462, 0.8892], ["O", 0.2345, 0.153, 0.7221], ["Zn", 0.998, 0.3447, 0.6252], ["O", 0.8679, 0.4701, 0.8739], ["Zn", 0.9439, 0.9288, 0.8915], ["O", 0.6794, 0.0071, 0.7799], ["Si", 0.2777, 0.3434, 0.7949], ["Zn", 0.3348, 0.5099, 0.6235], ["Zn", 0.865, 0.3973, 0.6789], ["O", 0.2368, 0.7332, 0.6629], ["Zn", 0.3495, 0.7001, 0.8377], ["N", 0.3333, 0.1768, 0.6107], ["O", 0.7242, 0.3411, 0.8019], ["O", 0.6495, 0.3039, 0.962], ["Zn", 0.6633, 0.6407, 0.7391], ["Zn", 0.8729, 0.0589, 0.7812], ["O", 0.8858, 0.9174, 0.8084], ["O", 0.5126, 0.644, 0.7576], ["Zn", 0.3332, 0.0152, 0.6243], ["O", 0.1162, 0.9741, 0.908], ["Zn", 0.1588, 0.9945, 0.9472], ["Zn", 0.789, 0.3562, 0.8415], ["Si", 0.1058, 0.7785, 0.8238], ["Si", 0.2707, 0.7645, 0.733], ["O", 0.744, 0.5774, 0.7133], ["Zn", 0.5145, 0.6439, 0.7941], ["O", 0.1591, 0.8396, 0.6099], ["Zn", 0.7213, 0.0061, 0.8948], ["Zn", 0.8515, 0.3158, 0.8968], ["O", 0.945, 0.2015, 0.8102], ["O", 0.6099, 0.4853, 0.8654], ["O", 0.9758, 0.996, 0.9645], ["Zn", 0.6695, 0.1789, 0.6248], ["Si", 0.9618, 0.9794, 0.6747], ["N", 0.8734, 0.8639, 0.6502], ["O", 0.8398, 0.1427, 0.9614], ["Zn", 0.1607, 0.5497, 0.8948], ["Zn", 0.5808, 0.8597, 0.7533], ["O", 0.496, 0.4838, 0.9611], ["Si", 0.9646, 0.6354, 0.8805], ["O", 0.198, 0.1838, 0.8073], ["Zn", 0.6739, 0.4892, 0.6775], ["O", 0.3308, 0.6754, 0.6096], ["Zn", 0.5067, 0.327, 0.9389], ["Zn", 0.0417, 0.4443, 0.7361], ["Zn", 0.8677, 0.9166, 0.7287], ["Zn", 0.5405, 0.2734, 0.7877], ["O", 0.8302, 0.6709, 0.6067], ["N", 0.5276, 0.7056, 0.8293], ["N", 0.8569, 0.5558, 0.6634], ["O", 0.3867, 0.8126, 0.758], ["O", 0.8226, 0.9594, 0.8649], ["N", 0.2224, 0.5994, 0.722], ["Zn", 0.5457, 0.1109, 0.8758], ["N", 0.2614, 0.3359, 0.7602], ["Zn", 0.8026, 0.488, 0.9484], ["Si", 0.4349, 0.4753, 0.678], ["O", 0.1451, 0.7861, 0.7428], ["Zn", 0.2189, 0.873, 0.8969], ["Zn", 0.2909, 0.3357, 0.9443], ["O", 0.3877, 0.7007, 0.9619], ["Zn", 0.3584, 0.9125, 0.7861], ["O", 0.5046, 0.5107, 0.6103], ["O", 0.0091, 0.0173, 0.6051], ["O", 0.3547, 0.0326, 0.8792], ["Zn", 0.9967, 0.0879, 0.8359], ["Zn", 0.8376, 0.5174, 0.6256], ["O", 0.3551, 0.8802, 0.7086], ["Si", 0.3659, 0.8798, 0.6757], ["O", 0.4264, 0.4672, 0.7107], ["Zn", 0.5909, 0.7831, 0.6862], ["O", 0.8508, 0.6876, 0.8881], ["O", 0.8561, 0.9955, 0.9189], ["O", 0.813, 0.6542, 0.9622], ["O", 0.0943, 0.9618, 0.7757], ["O", 0.1208, 0.1485, 0.8661], ["O", 0.7211, 0.2244, 0.6617], ["O", 0.004, 0.5132, 0.6088], ["O", 0.4393, 0.4259, 0.8053], ["Zn", 0.086, 0.6824, 0.9432], ["Zn", 0.7422, 0.4178, 0.7327], ["O", 0.3219, 0.6159, 0.8729], ["O", 0.3628, 0.3109, 0.9112], ["Zn", 0.1658, 0.6775, 0.626], ["Zn", 0.0851, 0.2529, 0.8886], ["O", 0.6709, 0.8362, 0.7212], ["O", 0.6844, 0.4521, 0.916], ["O", 0.6644, 0.1556, 0.844], ["O", 0.3192, 0.1773, 0.9612], ["Zn", 0.0072, 0.3389, 0.9455], ["Zn", 0.5107, 0.5291, 0.8418], ["O", 0.8676, 0.3756, 0.718], ["O", 0.8325, 0.7848, 0.7615], ["O", 0.1106, 0.3117, 0.7165], ["O", 0.2469, 0.7673, 0.8162], ["O", 0.1999, 0.4239, 0.8077], ["O", 0.5243, 0.8476, 0.9169], ["O", 0.5009, 0.0116, 0.6094], ["O", 0.975, 0.4887, 0.9607], ["Zn", 0.4714, 0.6795, 0.8967], ["Si", 0.2209, 0.0526, 0.7987], ["Zn", 0.1256, 0.9363, 0.7317], ["N", 0.378, 0.0925, 0.7874], ["Zn", 0.9119, 0.7134, 0.6871], ["Zn", 0.4958, 0.3377, 0.6243], ["O", 0.3452, 0.0107, 0.6649], ["O", 0.3069, 0.4794, 0.6632], ["O", 0.1641, 0.3419, 0.6092], ["O", 0.5229, 0.9837, 0.9622], ["Zn", 0.1677, 0.1724, 0.6237], ["N", 0.6774, 0.8518, 0.9613], ["Zn", 0.6526, 0.664, 0.9484], ["N", 0.9694, 0.7088, 0.8011], ["O", 0.9865, 0.4515, 0.8263], ["O", 0.6162, 0.6475, 0.9077], ["Zn", 0.3307, 0.5265, 0.7391]]}, "structure_after_r2scan": {"lattice_angstrom": [[9.567, 5.524, 0.0], [-9.567, 5.524, 0.0], [0.0, 0.0, 49.134]], "sites_fractional": [["Ga", 0.0016, 0.5034, 0.5706], ["Ga", 0.1666, 0.8366, 0.5709], ["Ga", 0.0023, 0.0046, 0.5682], ["Ga", 0.1679, 0.3349, 0.5707], ["Ga", 0.3357, 0.6709, 0.5712], ["Ga", 0.3347, 0.1701, 0.5725], ["Ga", 0.5043, 0.5043, 0.5718], ["Ga", 0.6651, 0.8334, 0.5719], ["Ga", 0.501, 0.0021, 0.5712], ["Ga", 0.6684, 0.3363, 0.5712], ["Ga", 0.832, 0.6681, 0.5695], ["Ga", 0.835, 0.1665, 0.5714], ["N", 0.1683, 0.67, 0.5584], ["N", 0.334, 0.0024, 0.5584], ["N", 0.1709, 0.1721, 0.5572], ["N", 0.3356, 0.5032, 0.5589], ["N", 0.4993, 0.8361, 0.5578], ["N", 0.5024, 0.3367, 0.5585], ["N", 0.6662, 0.6681, 0.5574], ["N", 0.8325, 0.0015, 0.5574], ["N", 0.6688, 0.1692, 0.5588], ["N", 0.8347, 0.501, 0.5578], ["N", 0.0011, 0.8349, 0.5574], ["N", 0.0008, 0.3353, 0.5584], ["Ga", 0.1673, 0.6674, 0.5183], ["Ga", 0.3336, 0.0006, 0.5186], ["Ga", 0.1681, 0.168, 0.5179], ["Ga", 0.3341, 0.5006, 0.5186], ["Ga", 0.5001, 0.8338, 0.5184], ["Ga", 0.5001, 0.3339, 0.5187], ["Ga", 0.6661, 0.6669, 0.5181], ["Ga", 0.8324, 0.9999, 0.5181], ["Ga", 0.667, 0.1669, 0.5186], ["Ga", 0.8332, 0.4998, 0.5181], ["Ga", 0.0003, 0.8333, 0.5178], ["Ga", 1.0, 0.3332, 0.5184], ["N", 0.0, 0.5, 0.5052], ["N", 0.1667, 0.8333, 0.5052], ["N", 0.0, 0.0, 0.5052], ["N", 0.1667, 0.3333, 0.5052], ["N", 0.3333, 0.6667, 0.5052], ["N", 0.3333, 0.1667, 0.5052], ["N", 0.5, 0.5, 0.5052], ["N", 0.6667, 0.8333, 0.5052], ["N", 0.5, 0.0, 0.5052], ["N", 0.6667, 0.3333, 0.5052], ["N", 0.8333, 0.6667, 0.5052], ["N", 0.8333, 0.1667, 0.5052], ["Ga", 0.0, 0.5, 0.4653], ["Ga", 0.1667, 0.8333, 0.4653], ["Ga", 0.0, 0.0, 0.4653], ["Ga", 0.1667, 0.3333, 0.4653], ["Ga", 0.3333, 0.6667, 0.4653], ["Ga", 0.3333, 0.1667, 0.4653], ["Ga", 0.5, 0.5, 0.4653], ["Ga", 0.6667, 0.8333, 0.4653], ["Ga", 0.5, 0.0, 0.4653], ["Ga", 0.6667, 0.3333, 0.4653], ["Ga", 0.8333, 0.6667, 0.4653], ["Ga", 0.8333, 0.1667, 0.4653], ["N", 0.1667, 0.6667, 0.4523], ["N", 0.3333, 1.0, 0.4523], ["N", 0.1667, 0.1667, 0.4523], ["N", 0.3333, 0.5, 0.4523], ["N", 0.5, 0.8333, 0.4523], ["N", 0.5, 0.3333, 0.4523], ["N", 0.6667, 0.6667, 0.4523], ["N", 0.8333, 1.0, 0.4523], ["N", 0.6667, 0.1667, 0.4523], ["N", 0.8333, 0.5, 0.4523], ["N", 0.0, 0.8333, 0.4523], ["N", 1.0, 0.3333, 0.4523], ["Ga", 0.1667, 0.6667, 0.4125], ["Ga", 0.3333, 1.0, 0.4125], ["Ga", 0.1667, 0.1667, 0.4125], ["Ga", 0.3333, 0.5, 0.4125], ["Ga", 0.5, 0.8333, 0.4125], ["Ga", 0.5, 0.3333, 0.4125], ["Ga", 0.6667, 0.6667, 0.4125], ["Ga", 0.8333, 1.0, 0.4125], ["Ga", 0.6667, 0.1667, 0.4125], ["Ga", 0.8333, 0.5, 0.4125], ["Ga", 0.0, 0.8333, 0.4125], ["Ga", 1.0, 0.3333, 0.4125], ["N", 0.0, 0.5, 0.3994], ["N", 0.1667, 0.8333, 0.3994], ["N", 0.0, 0.0, 0.3994], ["N", 0.1667, 0.3333, 0.3994], ["N", 0.3333, 0.6667, 0.3994], ["N", 0.3333, 0.1667, 0.3994], ["N", 0.5, 0.5, 0.3994], ["N", 0.6667, 0.8333, 0.3994], ["N", 0.5, 0.0, 0.3994], ["N", 0.6667, 0.3333, 0.3994], ["N", 0.8333, 0.6667, 0.3994], ["N", 0.8333, 0.1667, 0.3994], ["Ga", 0.0, 0.5, 0.3596], ["Ga", 0.1667, 0.8333, 0.3596], ["Ga", 0.0, 0.0, 0.3596], ["Ga", 0.1667, 0.3333, 0.3596], ["Ga", 0.3333, 0.6667, 0.3596], ["Ga", 0.3333, 0.1667, 0.3596], ["Ga", 0.5, 0.5, 0.3596], ["Ga", 0.6667, 0.8333, 0.3596], ["Ga", 0.5, 0.0, 0.3596], ["Ga", 0.6667, 0.3333, 0.3596], ["Ga", 0.8333, 0.6667, 0.3596], ["Ga", 0.8333, 0.1667, 0.3596], ["N", 0.1667, 0.6667, 0.3466], ["N", 0.3333, 1.0, 0.3466], ["N", 0.1667, 0.1667, 0.3466], ["N", 0.3333, 0.5, 0.3466], ["N", 0.5, 0.8333, 0.3466], ["N", 0.5, 0.3333, 0.3466], ["N", 0.6667, 0.6667, 0.3466], ["N", 0.8333, 1.0, 0.3466], ["N", 0.6667, 0.1667, 0.3466], ["N", 0.8333, 0.5, 0.3466], ["N", 0.0, 0.8333, 0.3466], ["N", 1.0, 0.3333, 0.3466], ["H", 0.3333, 1.0, 0.3258], ["H", 0.1667, 0.1667, 0.3258], ["H", 0.3333, 0.5, 0.3258], ["H", 0.5, 0.8333, 0.3258], ["H", 0.6667, 0.6667, 0.3258], ["H", 0.6667, 0.1667, 0.3258], ["H", 0.8333, 0.5, 0.3258], ["H", 0.0, 0.8333, 0.3258], ["H", 1.0, 0.3333, 0.3258], ["Ga", 0.9968, 0.499, 0.9995], ["Ga", 0.1679, 0.8335, 0.9978], ["Ga", 0.9982, 0.9967, 0.0019], ["Ga", 0.1651, 0.3324, 0.0014], ["Ga", 0.3356, 0.666, 0.9995], ["Ga", 0.3306, 0.1646, 0.9987], ["Ga", 0.4972, 0.4951, 0.9989], ["Ga", 0.6648, 0.8319, 0.0012], ["Ga", 0.4969, 0.9958, 0.0005], ["Ga", 0.6608, 0.3265, 1.0], ["Ga", 0.8323, 0.667, 0.9995], ["Ga", 0.8323, 0.1625, 0.0008], ["N", 0.1663, 0.663, 0.012], ["N", 0.3347, 0.0014, 0.0128], ["N", 0.1649, 0.1648, 0.0133], ["N", 0.334, 0.4994, 0.013], ["N", 0.4994, 0.8325, 0.014], ["N", 0.4976, 0.33, 0.0128], ["N", 0.6634, 0.664, 0.0127], ["N", 0.8314, 0.9982, 0.0141], ["N", 0.666, 0.163, 0.0126], ["N", 0.829, 0.4964, 0.0124], ["N", 0.9986, 0.8305, 0.0133], ["N", 0.9957, 0.3317, 0.0128], ["Ga", 0.167, 0.6666, 0.052], ["Ga", 0.3332, 0.0003, 0.0523], ["Ga", 0.1671, 0.1664, 0.0529], ["Ga", 0.3343, 0.5008, 0.0526], ["Ga", 0.4998, 0.8332, 0.0532], ["Ga", 0.4993, 0.3328, 0.0524], ["Ga", 0.6662, 0.6659, 0.0525], ["Ga", 0.833, 0.9997, 0.0534], ["Ga", 0.6663, 0.1661, 0.0527], ["Ga", 0.8328, 0.4998, 0.0524], ["Ga", 0.0, 0.8324, 0.0527], ["Ga", 0.9995, 0.3336, 0.0528], ["N", 0.0, 0.5, 0.0659], ["N", 0.1667, 0.8333, 0.0659], ["N", 0.0, 0.0, 0.0659], ["N", 0.1667, 0.3333, 0.0659], ["N", 0.3333, 0.6667, 0.0659], ["N", 0.3333, 0.1667, 0.0659], ["N", 0.5, 0.5, 0.0659], ["N", 0.6667, 0.8333, 0.0659], ["N", 0.5, 0.0, 0.0659], ["N", 0.6667, 0.3333, 0.0659], ["N", 0.8333, 0.6667, 0.0659], ["N", 0.8333, 0.1667, 0.0659], ["Ga", 0.0, 0.5, 0.1057], ["Ga", 0.1667, 0.8333, 0.1057], ["Ga", 0.0, 0.0, 0.1057], ["Ga", 0.1667, 0.3333, 0.1057], ["Ga", 0.3333, 0.6667, 0.1057], ["Ga", 0.3333, 0.1667, 0.1057], ["Ga", 0.5, 0.5, 0.1057], ["Ga", 0.6667, 0.8333, 0.1057], ["Ga", 0.5, 0.0, 0.1057], ["Ga", 0.6667, 0.3333, 0.1057], ["Ga", 0.8333, 0.6667, 0.1057], ["Ga", 0.8333, 0.1667, 0.1057], ["N", 0.1667, 0.6667, 0.1187], ["N", 0.3333, 1.0, 0.1187], ["N", 0.1667, 0.1667, 0.1187], ["N", 0.3333, 0.5, 0.1187], ["N", 0.5, 0.8333, 0.1187], ["N", 0.5, 0.3333, 0.1187], ["N", 0.6667, 0.6667, 0.1187], ["N", 0.8333, 1.0, 0.1187], ["N", 0.6667, 0.1667, 0.1187], ["N", 0.8333, 0.5, 0.1187], ["N", 0.0, 0.8333, 0.1187], ["N", 1.0, 0.3333, 0.1187], ["Ga", 0.1667, 0.6667, 0.1586], ["Ga", 0.3333, 1.0, 0.1586], ["Ga", 0.1667, 0.1667, 0.1586], ["Ga", 0.3333, 0.5, 0.1586], ["Ga", 0.5, 0.8333, 0.1586], ["Ga", 0.5, 0.3333, 0.1586], ["Ga", 0.6667, 0.6667, 0.1586], ["Ga", 0.8333, 1.0, 0.1586], ["Ga", 0.6667, 0.1667, 0.1586], ["Ga", 0.8333, 0.5, 0.1586], ["Ga", 0.0, 0.8333, 0.1586], ["Ga", 1.0, 0.3333, 0.1586], ["N", 0.0, 0.5, 0.1716], ["N", 0.1667, 0.8333, 0.1716], ["N", 0.0, 0.0, 0.1716], ["N", 0.1667, 0.3333, 0.1716], ["N", 0.3333, 0.6667, 0.1716], ["N", 0.3333, 0.1667, 0.1716], ["N", 0.5, 0.5, 0.1716], ["N", 0.6667, 0.8333, 0.1716], ["N", 0.5, 0.0, 0.1716], ["N", 0.6667, 0.3333, 0.1716], ["N", 0.8333, 0.6667, 0.1716], ["N", 0.8333, 0.1667, 0.1716], ["Ga", 0.0, 0.5, 0.2114], ["Ga", 0.1667, 0.8333, 0.2114], ["Ga", 0.0, 0.0, 0.2114], ["Ga", 0.1667, 0.3333, 0.2114], ["Ga", 0.3333, 0.6667, 0.2114], ["Ga", 0.3333, 0.1667, 0.2114], ["Ga", 0.5, 0.5, 0.2114], ["Ga", 0.6667, 0.8333, 0.2114], ["Ga", 0.5, 0.0, 0.2114], ["Ga", 0.6667, 0.3333, 0.2114], ["Ga", 0.8333, 0.6667, 0.2114], ["Ga", 0.8333, 0.1667, 0.2114], ["N", 0.1667, 0.6667, 0.2245], ["N", 0.3333, 1.0, 0.2245], ["N", 0.1667, 0.1667, 0.2245], ["N", 0.3333, 0.5, 0.2245], ["N", 0.5, 0.8333, 0.2245], ["N", 0.5, 0.3333, 0.2245], ["N", 0.6667, 0.6667, 0.2245], ["N", 0.8333, 1.0, 0.2245], ["N", 0.6667, 0.1667, 0.2245], ["N", 0.8333, 0.5, 0.2245], ["N", 0.0, 0.8333, 0.2245], ["N", 1.0, 0.3333, 0.2245], ["H", 0.3333, 1.0, 0.2452], ["H", 0.1667, 0.1667, 0.2452], ["H", 0.3333, 0.5, 0.2452], ["H", 0.5, 0.8333, 0.2452], ["H", 0.6667, 0.6667, 0.2452], ["H", 0.6667, 0.1667, 0.2452], ["H", 0.8333, 0.5, 0.2452], ["H", 0.0, 0.8333, 0.2452], ["H", 1.0, 0.3333, 0.2452], ["Zn", 0.6526, 0.1474, 0.9411], ["Zn", 0.6903, 0.695, 0.6292], ["Si", 0.9407, 0.8254, 0.7867], ["O", 0.0042, 0.4112, 0.7748], ["Zn", 0.8348, 0.9826, 0.6232], ["Zn", 0.4146, 0.3092, 0.7389], ["N", 0.5176, 0.8775, 0.6665], ["O", 0.8825, 0.0633, 0.6805], ["O", 0.8412, 0.1692, 0.6102], ["O", 0.5943, 0.3886, 0.7543], ["O", 0.1215, 0.1139, 0.6644], ["Zn", 0.7199, 0.8467, 0.8348], ["Zn", 0.049, 0.249, 0.6801], ["N", 0.6901, 0.1539, 0.9031], ["Si", 0.0389, 0.3682, 0.8044], ["Zn", 0.6743, 0.1299, 0.8053], ["O", 0.5809, 0.6082, 0.6692], ["O", 0.461, 0.3355, 0.6677], ["O", 0.1655, 0.9425, 0.8241], ["O", 0.1586, 0.3466, 0.9646], ["Zn", 0.2937, 0.1333, 0.6817], ["O", 0.0573, 0.7209, 0.8533], ["N", 0.9856, 0.8908, 0.7023], ["Si", 0.5129, 0.8379, 0.95], ["Zn", 0.6961, 0.0434, 0.6775], ["Si", 0.1402, 0.2086, 0.7377], ["O", 0.0361, 0.396, 0.6631], ["Zn", 0.9936, 0.8374, 0.6235], ["N", 0.1789, 0.848, 0.9609], ["N", 0.0898, 0.6751, 0.9035], ["N", 0.6604, 0.8319, 0.6096], ["O", 0.674, 0.3418, 0.6099], ["Zn", 0.9032, 0.5084, 0.794], ["Zn", 0.1961, 0.5512, 0.6831], ["O", 0.9887, 0.0871, 0.7488], ["Si", 0.682, 0.5574, 0.8928], ["Zn", 0.5125, 0.8429, 0.6269], ["Si", 0.8355, 0.9916, 0.9509], ["N", 0.046, 0.3676, 0.9067], ["Zn", 0.2761, 0.1469, 0.8881], ["O", 0.2366, 0.1426, 0.7223], ["Zn", 0.0005, 0.341, 0.6252], ["O", 0.8677, 0.4678, 0.8728], ["Zn", 0.9342, 0.9097, 0.8929], ["O", 0.6782, 0.9996, 0.7806], ["Si", 0.2825, 0.3372, 0.7945], ["Zn", 0.3378, 0.5065, 0.6236], ["Zn", 0.8628, 0.3843, 0.6791], ["O", 0.2337, 0.7248, 0.6633], ["Zn", 0.3519, 0.6948, 0.8368], ["N", 0.3355, 0.1734, 0.6109], ["O", 0.724, 0.3377, 0.8018], ["O", 0.6487, 0.3004, 0.9616], ["Zn", 0.6661, 0.603, 0.745], ["Zn", 0.8749, 0.0576, 0.7811], ["O", 0.8901, 0.9134, 0.8077], ["O", 0.5245, 0.6484, 0.7553], ["Zn", 0.3358, 0.0115, 0.6246], ["O", 0.1157, 0.9758, 0.9072], ["Zn", 0.158, 0.9953, 0.9465], ["Zn", 0.7947, 0.348, 0.841], ["Si", 0.1097, 0.7733, 0.8229], ["Si", 0.2694, 0.7556, 0.7328], ["O", 0.7476, 0.5674, 0.7141], ["Zn", 0.5223, 0.6644, 0.7915], ["O", 0.1612, 0.8362, 0.6099], ["Zn", 0.7491, 0.0284, 0.8906], ["Zn", 0.859, 0.3203, 0.8965], ["O", 0.954, 0.1986, 0.8099], ["O", 0.6058, 0.4825, 0.8649], ["O", 0.9712, 0.9931, 0.9643], ["Zn", 0.6704, 0.1723, 0.6262], ["Si", 0.9622, 0.9714, 0.6744], ["N", 0.8729, 0.855, 0.6499], ["O", 0.8369, 0.1397, 0.961], ["Zn", 0.1659, 0.5551, 0.8944], ["Zn", 0.582, 0.8708, 0.7505], ["O", 0.4953, 0.4822, 0.9611], ["Si", 0.9657, 0.6328, 0.8793], ["O", 0.1995, 0.177, 0.8065], ["Zn", 0.6742, 0.4797, 0.6784], ["O", 0.3318, 0.671, 0.6098], ["Zn", 0.5069, 0.3238, 0.9385], ["Zn", 0.046, 0.4342, 0.7357], ["Zn", 0.8558, 0.9032, 0.7285], ["Zn", 0.537, 0.2882, 0.7907], ["O", 0.8322, 0.6656, 0.6069], ["N", 0.533, 0.7055, 0.8276], ["N", 0.8574, 0.5459, 0.6643], ["O", 0.3857, 0.8064, 0.758], ["O", 0.8346, 0.9606, 0.8634], ["N", 0.2266, 0.5917, 0.7221], ["Zn", 0.5483, 0.1076, 0.876], ["N", 0.2646, 0.3289, 0.7599], ["Zn", 0.8015, 0.4854, 0.9479], ["Si", 0.4348, 0.4646, 0.6782], ["O", 0.1401, 0.7732, 0.7417], ["Zn", 0.218, 0.8725, 0.897], ["Zn", 0.2919, 0.336, 0.9442], ["O", 0.3837, 0.6981, 0.9629], ["Zn", 0.3664, 0.9136, 0.7858], ["O", 0.5076, 0.5079, 0.6105], ["O", 0.01, 0.0134, 0.6054], ["O", 0.3582, 0.0315, 0.8799], ["Zn", 0.0076, 0.0882, 0.8361], ["Zn", 0.8405, 0.5139, 0.6262], ["O", 0.3546, 0.8728, 0.7087], ["Si", 0.3648, 0.8713, 0.6758], ["O", 0.4243, 0.451, 0.7107], ["Zn", 0.5872, 0.771, 0.6865], ["O", 0.851, 0.6857, 0.8865], ["O", 0.8517, 0.9888, 0.9184], ["O", 0.8105, 0.6506, 0.9622], ["O", 0.0979, 0.9538, 0.7751], ["O", 0.1459, 0.173, 0.8635], ["O", 0.7135, 0.2092, 0.6636], ["O", 0.0062, 0.5095, 0.6089], ["O", 0.4452, 0.413, 0.8046], ["Zn", 0.083, 0.6818, 0.9429], ["Zn", 0.7455, 0.406, 0.7331], ["O", 0.3264, 0.616, 0.8721], ["O", 0.3637, 0.3098, 0.9113], ["Zn", 0.1676, 0.6739, 0.6261], ["Zn", 0.1072, 0.2691, 0.8877], ["O", 0.6773, 0.8787, 0.718], ["O", 0.6863, 0.4525, 0.9154], ["O", 0.6655, 0.1487, 0.8434], ["O", 0.3186, 0.1764, 0.9613], ["Zn", 0.0088, 0.3396, 0.9451], ["Zn", 0.5171, 0.5298, 0.8394], ["O", 0.868, 0.3605, 0.7185], ["O", 0.8316, 0.7757, 0.7613], ["O", 0.1119, 0.3015, 0.7162], ["O", 0.251, 0.7632, 0.8154], ["O", 0.2085, 0.4212, 0.8074], ["O", 0.5092, 0.8403, 0.9173], ["O", 0.5027, 0.0081, 0.6096], ["O", 0.9733, 0.4864, 0.9607], ["Zn", 0.4769, 0.6839, 0.8961], ["Si", 0.2245, 0.0477, 0.7979], ["Zn", 0.1204, 0.9253, 0.7316], ["N", 0.3853, 0.0941, 0.7873], ["Zn", 0.9105, 0.7031, 0.6882], ["Zn", 0.499, 0.3344, 0.6244], ["O", 0.3437, 0.0021, 0.6651], ["O", 0.3076, 0.4697, 0.6632], ["O", 0.1664, 0.3384, 0.6093], ["O", 0.5221, 0.9824, 0.9624], ["Zn", 0.1691, 0.1678, 0.6238], ["N", 0.6734, 0.849, 0.9611], ["Zn", 0.6514, 0.6625, 0.948], ["N", 0.9711, 0.7026, 0.8008], ["O", 0.992, 0.4459, 0.8261], ["O", 0.6208, 0.6498, 0.9071], ["Zn", 0.3383, 0.5207, 0.7386]]}, "definitions": "The barrier for holes is the channel's valence edge less the insulator's, and that for electrons is the insulator's conduction edge less the channel's. By our own rule, the glass's valence edge passes over one filled level for every 20 anions, which in oxides usually puts it 0.2 to 0.7 eV under the highest, and with nitrogen can put it further. Its conduction edge passes over up to as many empty levels that are spread over fewer than ten atoms.", "run_times": ["r²SCAN and HSE06 on the channel's crystal (4 atoms): 11 s on 16 vCPUs (Intel Xeon).", "melt, quench and vibrations of the glass with PET-MAD, 6 runs (136 atoms): 2,108 to 3,114 s each on 4 vCPUs (AMD EPYC, Intel Xeon).", "r²SCAN relaxation of the glass in the DFT code, 6 runs (136 atoms): 397 to 1,046 s each on 16 vCPUs (AMD EPYC, Intel Xeon).", "levels of the glass in the DFT code, once with HSE06 and twice with dielectric-dependent PBE0, 6 runs (136 atoms): 532 to 1,501 s each on 16 vCPUs (AMD EPYC, Intel Xeon).", "melt and quench of the insulator on the channel with PET-MAD, 10 runs (323 atoms): 772 to 1,917 s each on 16 vCPUs (AMD EPYC, Intel Xeon).", "r²SCAN relaxation of the stack in the DFT code, 10 runs (413 atoms): 379 to 1,086 s each on 16 vCPUs (AMD EPYC, Intel Xeon)."]}